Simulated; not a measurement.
{"title": "Br₂ breaking the Ge–Ge back bond of (*Ge)₂GeF₂, on Ge(100)-(2×1), with one F on each dimer atom (after 1 F₂)", "sort": "cleavage of a back bond", "process": "chemical etching, by neutral molecules or atoms in a vacuum, with no ions, light or solvent", "equation": "(*Ge)₂GeF₂ + Br₂(g) → (*Ge)GeBrF₂ + *GeBr", "notation": "A star marks an atom that is bound to the rest of the solid, a dot a dangling bond, and (g) one molecule or atom in the gas.", "surface": "Ge(100)-(2×1), with one F on each dimer atom. It was made from the H-ended face, with F in place of each H. The surface had already been through (*Ge)₂(*GeF)GeF + F₂(g) → (*Ge)₂GeF₂ + *GeF₂. Each earlier step gave the lowest such product that a search found, whatever its barrier.", "molecules": ["Br₂, bromine"], "series": [{"series": "A molecule breaks one of a surface atom's bonds (the proton's relay: none; the surface: Ge(100)-(2×1), with one F on each dimer atom; the site: 1; the bond: to *Ge (a back bond); the atom's end groups: F₂; the atom's bonds to the solid: 2; the earlier steps: 1 × F₂)", "what_changes": "the etchant", "here": "Br₂"}, {"series": "A molecule breaks one of a surface atom's bonds (the etchant: Br₂; the proton's relay: none; the atom's end groups: F₂; the atom's bonds to the solid: 2; the earlier steps: 1 × F₂; the kind of bond: one to the solid)", "what_changes": "the surface and its site", "here": "Ge(100)-(2×1), with one F on each dimer atom; site 1; (*Ge)₂GeF₂; bond to *Ge (a back bond)"}, {"series": "A molecule breaks one of a surface atom's bonds (the etchant: Br₂; the proton's relay: none; the surface: Ge(100)-(2×1), with one F on each dimer atom; the site: 1; the atom's end groups at first: F; the kind of bond: one to the solid; the earlier steps' gas: F₂)", "what_changes": "the number of earlier steps on that atom", "here": "1, (*Ge)₂GeF₂, bond to *Ge (a back bond)"}], "method": {"slab": "The slab was cut from the bulk crystal, with 7 atomic layers and an H-capped back. The lowest 2 layers and their H are held. For this record DFT relaxed all but the 32 held atoms of the slab's 82 (Ge₅₆H₁₆F₁₀), in a periodic cell of 11.31 by 11.31 Å at 90° (1.28 nm²) that is 27.5 Å high. The cell's sides and the held atoms' places were set beforehand, with our DFT code, another plane-wave PAW code.", "dft": "Plane-wave PAW DFT in VASP 6.6.1, with a cutoff of 500 eV, a 2×2 mesh of k-points shifted from Γ by 0.5 and 0.5 of a step, Gaussian smearing of 0.01 eV and a dipole correction. Each gas is one molecule in a box, at the same cutoff. The PAW datasets are VASP's Br_GW, F_GW_new, Ge_GW, Ge_d and H_GW, whose projectors are applied in real space on slabs. Of an element's two, the one with the d shell as valence is for its atoms in the bonds that the search named, those that leave, those bound to N, O or F before the step, and a gas's. Structures were converged on r²SCAN+rVV10's own forces, to 0.045 eV/Å unless a doubt says otherwise, by our optimiser, in which a learned potential only chooses the next point. Each energy is then a single point from a fresh start, with its total moment held at a whole number. Where a closed shell on a slab had orbitals that polarise easily, or a narrow gap, a start with opposed moments was tried too, and a triplet if that won, if the gap was narrow or, in r²SCAN+rVV10, if one atom had filled and empty levels close together. A molecule with a small gap was tried at other total moments. Other methods began from r²SCAN+rVV10's moments, and on a slab kept an open shell's total. The lowest state is given, and that search can miss a lower one. The values in HSE06-D3(BJ), rev-vdW-DF2 and RPBE are such single points on r²SCAN+rVV10's structures, and not those methods' own minima or saddles. RPBE has no dispersion term, so can put a state that dispersion binds, as it does a large adsorbed molecule, far too high. Short launches in RPBE start each run, seed its spins, and print the charges of r²SCAN+rVV10's orbitals, which they then hold still. Their energies and forces, of which VASP can warn, aren't used. HSE06's exact exchange is on VASP's coarser grid (PRECFOCK = Fast), which by an estimate puts about 1% of such cases off by 0.02 to 0.05 eV, or over 10% of a small value.", "search": "Paths were searched with the potential PET-MAD (PET-MAD-S 1.6, learned from r²SCAN without spin), with D3(BJ) added. From 2 choices of reacting atoms it relaxed 97 poses with the bonds half made, tried to climb from 4 of them to saddles, and drove the bonds from 10 other starts, and found 5 paths, repeats included. One of the lowest paths was then tried in DFT. A path, or another reaction altogether, may exist. Beside those counts, a second search from 22 new starts, with another learned potential, offered DFT no further path. Paths that begin after some other reaction were refused. That was so for 5 of the first search's tries, so another reaction may come first. Products with no other broken bond were also sought from every side of the bond. In a further try DFT started again from 1 saddle of earlier searches, with the product at any like bond now counting. Of 1 start, none gave the step's new bonds with no other change, and 1 took the etchant to another atom or bond.", "zero_point_terms": "They are harmonic, from the vibrations of 10 atoms at and around the reacting bonds, with all the others held. DFT's are from central differences of 0.03 Å, which soften the turning of an X–H, so that a free H₂'s or HF's reads up to about 200i cm⁻¹. "}, "known_errors": ["Where 17 saddles from the same search were set against experiments, mostly for small molecules on silicon and metals, r²SCAN+rVV10's energy from the gas was off by 0.38 eV on average (70% of their mean size), and too low in 16. Against seven measured activation energies of eliminations from silanes, halodisilanes and germanes in the gas, r²SCAN+rVV10 with zero-point terms was off by 0.18 eV on average (8%), and missed our mark on the changes between like reactions (0.28 eV off, or about 100% of their mean size). On those molecules ωB97M-V (7%) and CCSD(T) (5%) met our marks. The highest step of one atom's removal didn't predict the measured activation energies of eight whole etches of Si and SiO₂, and missed our mark. Three of those, all by halogens or their atoms, had a stage for which no path to a stable product was found, and the other five were off by 0.8 eV on average (about 80%). These checks, and any counts of repeated searches, are from calculations in our DFT code, another code. The quickest 26 of 28 steps that were searched afresh in both codes had the same sort of outcome, though in one a search found only a part of the path. Their r²SCAN+rVV10 barriers and other energies differed by a mean 0.018 eV (under 2%), and by at most 0.05 eV but for two reaction energies (0.13 and 0.28 eV), whose searches probably found different products. The other 2 weren't compared.", "In a random 44 steps with a whole barrier, a harder search from another seed moved that by a mean 0.04 eV (3%), and lowered no highest saddle by over 0.05 eV, but in two it found only a barrier 0.3 or 0.5 eV (5 or 48%) higher. Of eight with a partial or stray path, it lowered one by 1.05 eV (75% of those barriers' mean). Of 11 with no barrier, it gave a saddle in one. ", "Energies are electronic ones, extrapolated to no smearing, with no zero-point, thermal or entropy terms and no spin–orbit coupling. They hold for this slab and coverage, and the slab's size wasn't varied for this case.", "A surface that earlier steps prepared may not be in its lowest form. "], "doubts": ["In this step both of the molecule's halves form new bonds. A step in which one atom is taken and the rest escapes as a radical wasn't searched, and may be easier."], "reacting_bonds": {"mechanism_searched": "The reacting Ge atom gains Br, and the Ge atom from which it parts gains Br.", "where_the_product's_search_began": "directly", "bonds_to_form": ["Ge49–Br83", "Ge41–Br84"], "bonds_to_break": ["Br83–Br84", "Ge49–Ge41"]}, "outcome": "No path for this step was found, so the barrier is unknown. The search ended thus: “A fragment took another site first.” The product is the lowest that a separate search with the potential found, relaxed by DFT. That was the first search's, and a lower one was then found.", "values": [{"quantity": "barrier", "definition": "No path was found.", "eV": null}, {"quantity": "adsorption energy", "definition": "The energy of the adsorbed complex less that of the reactants apart. It's negative where the gas binds, before it reacts. Only places near the reacting sites were searched.", "eV": {"r²SCAN+rVV10": -0.33, "HSE06-D3(BJ)": -0.29, "rev-vdW-DF2": -0.24, "RPBE": 0.47}, "agreement": "The slab's 3 methods with dispersion agree on the sign, and span 0.09 eV, or 27% of r²SCAN+rVV10's value. RPBE, without dispersion, has the opposite sign to r²SCAN+rVV10.", "zero_point_term_to_add_eV": {"r²SCAN+rVV10": 0.02}}, {"quantity": "reaction energy", "definition": "The energy of the surface after the step less that of the reactants apart. It's negative where the step releases energy.", "eV": {"r²SCAN+rVV10": -1.34, "HSE06-D3(BJ)": -1.22, "rev-vdW-DF2": -1.16, "RPBE": 0.05}, "agreement": "The slab's 3 methods with dispersion agree on the sign, and span 0.18 eV, or 13% of r²SCAN+rVV10's value. RPBE, without dispersion, has the opposite sign to r²SCAN+rVV10.", "zero_point_term_to_add_eV": {"r²SCAN+rVV10": 0.03}}, {"quantity": "reaction energy to the lowest product found", "definition": "The same equation's energy, to the lowest product of a separate search over sites and conformers, which a learned potential proposed and DFT relaxed. No path to that product was calculated. This case's series take this value. Its route or site: directly. In it Ge42 is bonded to Br84, Ge50, Ge37 and Ge34; Ge49 is bonded to F73, F81, Br83, Ge41 and Br84; Br83 is bonded to Ge49; Br84 is bonded to Ge42 and Ge49.", "eV": {"r²SCAN+rVV10": -1.8, "HSE06-D3(BJ)": -1.66, "rev-vdW-DF2": -1.53, "RPBE": -0.47}, "agreement": "The slab's 3 methods with dispersion agree on the sign, and span 0.27 eV, or 15% of r²SCAN+rVV10's value. RPBE, without dispersion, has the same sign as r²SCAN+rVV10."}], "states": {"about": "All of these are r²SCAN+rVV10's, unless a key names another method. An atom's number is its place in the cell, and a bonded neighbour is any atom within about 1.3 times the sum of the covalent radii, which at a saddle can be a mere contact. Energies count from the surface before the step, with any arriving gas far away. A slab's gap and edges are those of the whole thin slab at its k-points, surface states and underside included, so they aren't the material's own. Those points omit Γ, so they can overstate even the slab's gap, and serve only to compare states. Where a molecule has no bound empty level, its LUMO is a state of its box. The dipole is the whole cell's, and is positive where its positive end is on top. Bader's charges are left out where their basins were doubtful, and on a slab with covalent bonds between like atoms, where their signs can mislead. Hirshfeld's are on another scale, and are usually several times smaller. ", "in_order": [{"state": "the surface before the step", "is": "a minimum", "lengths_Å": {"Ge49–Ge41": 2.42}, "bonded_neighbours_Å": {"Ge41": "Ge49 2.42, Ge56 2.44, Ge33 2.45, Ge36 2.45", "Ge49": "F73 1.73, F81 1.78, Ge42 2.42, Ge41 2.42"}, "hirshfeld_charges_e": {"Ge41": 0.0, "Ge49": 0.36}, "gap_eV": {"r²SCAN+rVV10": 1.36, "HSE06-D3(BJ)": 1.75}, "band_edges_from_the_vacuum_eV": {"r²SCAN+rVV10": {"highest_filled": -7.32, "lowest_empty": -5.96}, "HSE06-D3(BJ)": {"highest_filled": -7.62, "lowest_empty": -5.87}}, "dipole_e_Å": -1.81}, {"state": "the arriving gas", "is": "a molecule of Br₂", "lengths_Å": {"Br83–Br84": 2.29}, "bonded_neighbours_Å": {"Br83": "Br84 2.29", "Br84": "Br83 2.29"}, "hirshfeld_charges_e": {"Br83": 0.0, "Br84": 0.0}, "homo_lumo_gap_eV": {"r²SCAN+rVV10": 2.64, "HSE06-D3(BJ)": 3.7}}, {"state": "the adsorbed complex", "is": "a minimum off the path, the lowest that was found with the gas whole, which may lie at another site", "energy_eV": -0.33, "lengths_Å": {"Br83–Br84": 2.3, "Br84–F77": 2.72, "Br83–Ge49": 3.56}, "bonded_neighbours_Å": {"Ge49": "F73 1.74, F81 1.77, Ge42 2.40, Ge41 2.43", "F77": "Ge53 1.75", "Br83": "Br84 2.30", "Br84": "Br83 2.30"}, "hirshfeld_charges_e": {"Ge49": 0.33, "F77": -0.21, "Br83": 0.05, "Br84": 0.05}, "gap_eV": {"r²SCAN+rVV10": 1.37, "HSE06-D3(BJ)": 1.76}, "dipole_e_Å": -1.66}, {"state": "the surface after the step", "is": "a minimum", "energy_eV": -1.34, "lengths_Å": {"Ge49–Br83": 2.34, "Ge41–Br84": 2.42, "Br83–Br84": 3.39, "Ge49–Ge41": 3.92}, "bonded_neighbours_Å": {"Ge41": "Br84 2.42, Ge33 2.43, Ge56 2.44, Ge36 2.52", "Ge49": "F73 1.72, F81 1.78, Br83 2.34, Br84 2.85, Ge42 2.49", "Br83": "Ge49 2.34", "Br84": "Ge41 2.42, Ge49 2.85"}, "hirshfeld_charges_e": {"Ge41": 0.08, "Ge49": 0.38, "Br83": 0.01, "Br84": 0.02}, "gap_eV": {"r²SCAN+rVV10": 1.38, "HSE06-D3(BJ)": 1.77}, "band_edges_from_the_vacuum_eV": {"r²SCAN+rVV10": {"highest_filled": -7.31, "lowest_empty": -5.93}, "HSE06-D3(BJ)": {"highest_filled": -7.6, "lowest_empty": -5.83}}, "dipole_e_Å": -1.79, "other_bonds_since_the_reactants": "Ge49–Br84 formed"}]}, "structures": {"about": "Positions in Å of the reacting groups and the atoms that hold them, with the vacuum along +z. The minima and saddles are r²SCAN+rVV10's. The slab is periodic in its plane, so two bonded atoms may be printed a cell apart.", "the surface before the step": "Ge33 2.79 5.65 12.66; Ge36 5.69 2.86 12.53; Ge41 4.22 4.17 13.98; Ge42 7.15 7.10 13.99; Ge49 5.76 5.57 15.22; Ge56 3.34 2.30 15.28; F73 5.00 6.32 16.58; F81 6.90 4.42 15.94", "the surface after the step": "Ge33 2.70 5.65 12.53; Ge36 5.73 2.98 12.66; Ge41 3.99 4.22 14.00; Ge42 7.21 7.00 14.10; Ge49 6.79 5.80 16.25; Ge56 3.27 2.26 15.27; F73 6.34 6.85 17.53; F81 8.51 5.56 16.62; Br83 6.15 3.64 16.89; Br84 4.01 5.97 15.67"}, "run_times": ["r²SCAN+rVV10 relaxation in VASP, with the learned potential PET-MAD choosing the steps (80 atoms): 1,267 s on 16 vCPUs (AMD EPYC).", "r²SCAN+rVV10 single point in VASP, after a rough start in RPBE, 18 runs (80 to 84 atoms): 318 to 1,730 s each on 32 vCPUs (AMD EPYC, Intel Xeon).", "search for the lowest product with the learned potential PET-MAD and D3(BJ), 2 runs (82 to 84 atoms): 187 to 266 s each on 16 vCPUs (AMD EPYC, Intel Xeon).", "r²SCAN+rVV10 relaxation in VASP, with the learned potential PET-MAD choosing the steps, 14 runs (80 to 84 atoms): 396 to 1,864 s each on 32 vCPUs (AMD EPYC, Intel Xeon).", "r²SCAN+rVV10 relaxation of a molecule in VASP, with the learned potential PET-MAD choosing the steps, 2 runs (2 atoms): 123 to 223 s each on 8 vCPUs (AMD EPYC).", "r²SCAN+rVV10 single point of a molecule in VASP, after a rough start in RPBE, 2 runs (2 atoms): 95 to 199 s each on 8 vCPUs (AMD EPYC).", "relaxations with the learned potential PET-MAD and D3(BJ) (82 atoms): 136 s on 8 vCPUs (AMD EPYC).", "search for the step's paths with the learned potential PET-MAD and D3(BJ), 2 runs (84 atoms): 1,260 to 1,516 s each on 16 vCPUs (AMD EPYC, Intel Xeon).", "starts for a second search with the learned potential PET-MAD and D3(BJ), 2 runs (84 atoms): 131 to 431 s each on 8 vCPUs (AMD EPYC, Intel Xeon).", "searches for saddles and their ends with a learned potential, and not DFT, 2 runs (84 atoms): 49 to 198 s each on one shared H100.", "r²SCAN+rVV10 search for saddles and their ends in VASP, with the learned potential PET-MAD choosing the steps, 2 runs (84 atoms): 15,845 to 18,589 s each on 32 vCPUs (AMD EPYC, Intel Xeon).", "rev-vdW-DF2 single point of a molecule in VASP, after a rough start in RPBE (2 atoms): 129 s on 8 vCPUs (Intel Xeon).", "RPBE single point of a molecule in VASP, after a rough start in RPBE (2 atoms): 41 s on 8 vCPUs (AMD EPYC).", "HSE06-D3(BJ) single point of a molecule in VASP, after a rough start in RPBE (2 atoms): 54 s on 8 vCPUs (Intel Xeon).", "rev-vdW-DF2 single point in VASP, after a rough start in RPBE, 7 runs (82 to 84 atoms): 257 to 1,050 s each on 16 vCPUs (AMD EPYC, Intel Xeon).", "RPBE single point in VASP, after a rough start in RPBE, 7 runs (82 to 84 atoms): 277 to 780 s each on 16 vCPUs (AMD EPYC, Intel Xeon).", "HSE06-D3(BJ) single point in VASP, after a rough start in RPBE, 7 runs (82 to 84 atoms): 1,264 to 8,790 s each on 32 vCPUs (AMD EPYC, Intel Xeon).", "r²SCAN+rVV10 force constants by finite differences in VASP, 7 runs (82 to 84 atoms): 4,414 to 14,552 s each on 32 vCPUs (AMD EPYC, Intel Xeon).", "r²SCAN+rVV10 force constants by finite differences in VASP (2 atoms): 281 s on 8 vCPUs (AMD EPYC).", "single points on a second search's paths with the learned potential PET-MAD and D3(BJ) (84 atoms): 43 s on 4 vCPUs (AMD EPYC).", "search for open lines to the bond with the learned potential PET-MAD and D3(BJ) (84 atoms): 333 s on 16 vCPUs (Intel Xeon).", "r²SCAN+rVV10 search for a direct attack in VASP, with the learned potential PET-MAD choosing the steps (84 atoms): 3,630 s on 32 vCPUs (Intel Xeon).", "search for an intact product with the learned potential PET-MAD and D3(BJ) (84 atoms): 269 s on 16 vCPUs (Intel Xeon)."]}